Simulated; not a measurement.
{"formula": "ZnVAsO6", "space_group": "P-31c", "property": "Seebeck coefficient against doping and temperature", "of": {"carriers": "electrons"}, "method": {"name": "Boltzmann equation at a constant relaxation time, on r²SCAN's bands with spin–orbit coupling", "program": "The DFT code and BoltzTraP2 26.3.1", "known_error": "In our only tests with gaps over 1 eV in r²SCAN, on three oxides and TiCoSb, whose gaps reach 2.2 eV, it fell short of all 14 measured coefficients, typically by a third. Our checks add no k-points between the lines that a note describes, so a value can occasionally be off by several times what they show, above all where many bands cross near an edge, as in a supercell."}, "notes": ["Each mass is that of one parabolic band with as many electrons and the same conductivity or Seebeck coefficient.", "While one sign of carrier conducts, the coefficient depends on how the relaxation time changes with energy, and not on its length. The second set of values has scattering in proportion to the density of states, which in doped crystals missed measurements by more, nearly always falling short, and sometimes had the wrong sign.", "Doping only moves the Fermi level in the static crystal's bands, which is crude at 10²¹ per cm³. Phonon drag and polarons are left out, and whether the crystal can be so doped or so heated isn't calculated.", "The remaining notes are on the crystal's structure and ground state.", "The gap in r²SCAN is typically 20 to 30% too narrow, by our tests."], "caution": "Some of these results are doubtful; see the notes after them.", "structure": {"cell": {"a": 4.841, "c": 8.912}, "sites": [["Zn", "2b", 0, 0, 0], ["V", "2c", "1/3", "2/3", 0.25], ["As", "2d", "2/3", "1/3", 0.25], ["O", "12i", 0.0069, 0.366, 0.6368]], "relaxed_in": "r²SCAN", "starting_structure": "a calculated one from the Alexandria database"}, "values": {"net_doping_per_cm3": [1e+18, 1e+19, 1e+20, 1e+21], "seebeck_coefficient_microvolt_per_K": {"300 K": [-553, -357, -177, -65], "600 K": [-677, -479, -288, -141], "900 K": [-756, -559, -364, -189]}, "seebeck_coefficient_with_scattering_by_density_of_states_microvolt_per_K": {"300 K": [-487, -291, -113, -17], "600 K": [-589, -391, -200, -46], "900 K": [-659, -461, -266, -89]}, "seebeck_coefficient_by_axis_microvolt_per_K": {"a": {"300 K": [-555, -359, -179, -66], "600 K": [-679, -481, -290, -142], "900 K": [-758, -560, -365, -190]}, "c": {"300 K": [-516, -319, null, 6], "600 K": [null, null, null, null], "900 K": [-671, -504, -311, -167]}}, "conductivity_over_relaxation_time_1e18_per_ohm_m_s": {"300 K": [0.025, 0.25, 2.3, 17], "600 K": [0.019, 0.19, 1.9, 15], "900 K": [0.014, 0.14, 1.4, 12]}, "conductivity_over_relaxation_time_by_axis_1e18_per_ohm_m_s": {"a": {"300 K": [0.035, 0.35, 3.4, 25], "600 K": [0.028, 0.28, 2.7, 22], "900 K": [0.021, 0.2, 2.0, 17]}, "c": {"300 K": [0.0033, 0.033, null, 0.6], "600 K": [null, null, null, 0.6], "900 K": [0.00088, 0.0086, 0.081, 0.52]}}, "undoped_seebeck_coefficient_microvolt_per_K": {"900 K": -311}, "undoped_seebeck_coefficient_with_scattering_by_density_of_states_microvolt_per_K": {"900 K": -788}, "undoped_seebeck_coefficient_by_axis_microvolt_per_K": {"a": {"900 K": -618}, "c": {"900 K": 973}}, "undoped_conductivity_over_relaxation_time_1e18_per_ohm_m_s": {"900 K": 0.0007}, "undoped_conductivity_over_relaxation_time_by_axis_1e18_per_ohm_m_s": {"a": {"900 K": 0.00085}, "c": {"900 K": 0.00041}}, "undoped_carriers_of_each_sign_per_cm3": {"900 K": 3.3e+16}, "fermi_level_above_the_conduction_band_bottom_eV": {"300 K": [-0.1, -0.04, 0.04, 0.17], "600 K": [-0.27, -0.15, -0.02, 0.14], "900 K": [-0.48, -0.3, -0.12, 0.08]}, "conductivity_mass_in_electron_masses": {"300 K": [1.1, 1.1, 1.2, 1.7], "600 K": [1.5, 1.5, 1.5, 1.9], "900 K": [2.0, 2.0, 2.1, 2.4]}, "seebeck_mass_in_electron_masses": {"300 K": [1.6, 1.6, 1.7, 2.2], "600 K": [2.1, 2.1, 2.2, 2.8], "900 K": [2.6, 2.6, 2.6, 2.9]}, "highest_power_factor_over_relaxation_time_1e10_W_per_m_K2_s": {"300 K": 8.1, "600 K": 29, "900 K": 41}, "doping_at_that_power_factor_per_cm3": {"300 K": 3e+20, "600 K": 1e+21, "900 K": 1e+21}, "seebeck_coefficient_at_that_power_factor_microvolt_per_K": {"300 K": -114, "600 K": -141, "900 K": -189}, "gap_of_these_bands_eV": 1.64}, "ground_state": {"method": "r²SCAN", "program": "dft", "energy_above_hull_meV_per_atom": 81, "magnetic_order": "none"}, "notes_on_the_results": {"notes": ["The bands have a gap of 1.64 eV, against a gap of 1.64 eV without spin–orbit coupling.", "Within 0.3 eV of their bottom, the conduction bands have minima at Γ (one valley), at A (one valley, 0.07 eV higher), at M (3 valleys, 0.25 eV higher) and at L (3 valleys, 0.26 eV higher). Valleys with a barrier of under 15 meV between them count as one. Where two bands cross, the interpolation can make the crossing look like a valley.", "The sums count the calculated bands' states within 1.2 eV of the band edges, with BoltzTraP2's limit on the Fermi function's argument (fd._FD_XMAX) set to 60. For the second set, our script finds the mean squared velocity at each energy in bins of 0.005 meV, on up to eight randomly shifted k-meshes.", "BoltzTraP2 interpolated the bands from 368 k-points that symmetry leaves distinct, and misses further points near the edges by about 1 meV. The crystal's lattice planes lie up to 8.9 Å apart, so each k-point near a band edge was put on a line of 20 across the zone, at right angles to those planes. As a check, the sums were repeated with lines of half as many, and with a Fourier series that is smoother from one line to the next, each time with other random shifts. That changes the given tables of Seebeck coefficients and conductivities by 5% or less, with a coefficient's size taken as at least 86 μV/K and at most 500. Any that it changes by over 5%, or doesn't give, is null, as is an axis's coefficient wherever its conductivity is. So is any mass or power factor that rests on one, or itself changes by over 10%, or whose best doping isn't settled.", "The undoped values hang on the gap, and the coefficient above all on the assumption that electrons and holes have the same relaxation time. At 900 K they hold only for a perfect crystal, since a real one's defects can outnumber so few carriers. At 300 and 600 K so few carriers cross the gap that they aren't given.", "The values without an axis are for grains of all orientations side by side. It can conduct under 5% as well along c as it does at best, so the coefficient there is of little use.", "The highest power factor is sought among the dopings of 10¹⁷ to 10²¹ per cm³ that give the coefficient the carriers' own sign, and leave the Fermi level within 0.5 eV of the gap. At 600 and 900 K it is still rising at one of those limits."]}, "run_times": {"this_property": ["r²SCAN+SOC single point with band energies, 2 runs (18 atoms, 75 k-points): 27 s (bands at 40 k-points) and 31 s (bands at 117 k-points) on 16 vCPUs (Intel Xeon).", "r²SCAN+SOC single point with band energies, 2 runs (18 atoms, 75 k-points): 33 s (bands at 128 k-points) and 2.2 min (bands at 129 k-points) on 16 vCPUs (Intel Xeon).", "BoltzTraP2, band interpolation and Boltzmann transport, 3 runs (18 atoms, 17 bands): from 23 s to 34 s (both of those: 368 irreducible k-points) on 4 vCPUs (AMD EPYC), summing to 87 s.", "BoltzTraP2, band interpolation and search for valleys (18 atoms, 17 bands, 117 irreducible k-points): 2 s on 4 vCPUs (AMD EPYC).", "Together these used 66 vCPU-minutes."]}}